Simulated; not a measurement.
{"formula": "C3H8MnN2O6", "space_group": "Pna2_1", "property": "altermagnetism and spin splitting", "method": {"name": "r²SCAN+U+rVV10 (U = 1.7 eV on Mn)", "program": "dft", "known_error": "Its classing of a given order agreed with a second analysis for all 137 antiferromagnets in our tests, and r²SCAN overstated the largest splitting by 40% in the one metal that we set against photoemission (Yang et al., arXiv:2405.12575)."}, "notes": ["The remaining notes are on the crystal's structure and ground state.", "In our tests on oxides of divalent Mn or Ni, the gap in r²SCAN with a U was mostly too narrow, by up to 1.8 eV.", "r²SCAN+U+rVV10 can choose the wrong magnetic order, or give one to a crystal that really has none."], "caution": "The crystal's structure or ground state is in some doubt; see the notes after the results.", "values": {"is_altermagnet": true, "largest_spin_moment_within_a_sphere_μB": 4.28, "wave_type": "d", "mean_splitting_in_the_top_1_eV_of_filled_states_eV": 0.002, "mean_splitting_in_the_bottom_1_eV_of_empty_states_eV": 0.009, "largest_splitting_in_those_filled_states_eV": 0.008, "is_clearly_below_other_sorts_of_order": true, "best_other_order_less_best_altermagnet_meV_per_magnetic_atom": 0.5}, "structure": {"cell": {"a": 8.764, "b": 7.828, "c": 11.585}, "sites": [["N", "4a", 0.0589, 0.0053, 0], ["N", "4a", 0.0917, 0.0023, 0.449], ["H", "4a", 0.0471, 0.5663, 0.9823], ["H", "4a", 0.0707, 0.1254, 0.0377], ["H", "4a", 0.0846, 0.1002, 0.3911], ["H", "4a", 0.0698, 0.9114, 0.0625], ["H", "4a", 0.099, 0.8919, 0.4023], ["H", "4a", 0.144, 0.9872, 0.9386], ["H", "4a", 0.1606, 0.1868, 0.7207], ["H", "4a", 0.226, 0.7376, 0.685], ["Mn", "4a", 0.0354, 0.5009, 0.2307], ["C", "4a", 0.0418, 0.4259, 0.9802], ["C", "4a", 0.1778, 0.796, 0.7634], ["C", "4a", 0.2362, 0.2811, 0.6794], ["O", "4a", 0.0158, 0.3537, 0.8855], ["O", "4a", 0.0623, 0.3469, 0.074], ["O", "4a", 0.0595, 0.7313, 0.806], ["O", "4a", 0.1282, 0.7357, 0.1579], ["O", "4a", 0.1842, 0.4265, 0.6571], ["O", "4a", 0.2544, 0.4244, 0.305]], "relaxed_in": "r²SCAN+U+rVV10 (U = 1.7 eV on Mn)", "starting_structure": "a measured one from the Crystallography Open Database"}, "ground_state": {"method": "r²SCAN+U+rVV10", "program": "dft", "energy_above_hull_meV_per_atom": 177, "magnetic_order": "antiferromagnetic"}, "notes_on_the_results": {"notes": ["In the calculated order, spins are opposed in all of the Mn–Mn pairs at 5.83 Å and in all at 5.87 Å. The real crystal's pattern can be another.", "It is an altermagnet, of d-wave type. No translation or inversion takes one spin's atoms to the other's, but a twofold screw rotation does. So the two spins' bands are split, with a sign that changes across two surfaces through Γ. Of the orders that were searched, the best that isn't an altermagnet lies 0.5 meV per Mn higher. That compares the best order of each sort on the structure and k-points of the search's rougher runs, and so leaves out what each gains by relaxing. An order that alternates from cell to cell is no altermagnet. For each of the 7 distinct ways to double the cell, the one that is most like this order was also run, with no atom moved from this order's own relaxed structure. The lowest of those, which alternates across the (001) planes, lies 0.5 meV per Mn higher. The energy that is given for the best other order counts the lowest of the doubled cells too.", "The splittings leave out spin–orbit coupling, and are between each band and the same band of the other spin at its k-point. A mean splitting is over a mesh of 251 k-points that is skewed to keep off the planes where symmetry allows no splitting. The largest splitting found in the top 1 eV of the filled states is 0.008 eV, between −0.04 and −0.03 eV from the valence top, at a point near k = (0.25, 0.3, 0.31). Bands are paired in order of energy, which understates a splitting where they cross. Here k is in the reciprocal axes of the conventional cell.", "The remaining notes are on the crystal's structure and ground state.", "In rougher runs, whose k-points may differ, another magnetic order lies only 2.1 meV per Mn above the one that is given, and has a gap in r²SCAN+U+rVV10 that is about 0.4 eV narrower."]}, "run_times": {"this_property": ["r²SCAN+U+rVV10 single point with band energies (80 atoms, 72 k-points, bands at 125 k-points, spin-polarised): 3.8 min on 16 vCPUs (AMD EPYC).", "r²SCAN+U+rVV10 single point, 8 runs (spin-polarised): from 51 s (80 atoms, 32 k-points) to 3.2 min (160 atoms, 16 k-points) on 16 vCPUs, summing to 14 min.", "Together these used 4.6 vCPU-hours."]}}